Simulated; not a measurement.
{"formula": "Ca6N3I2Br", "space_group": "P-3m1", "property": "effective masses", "method": {"name": "r²SCAN without spin–orbit coupling or phonons, as the bare bands' conductivity masses, averaged over each edge's carriers at 300 K", "program": "The DFT code and BoltzTraP2 26.3.1", "known_error": "We have no test on bands as narrow as its holes', whose masses depend strongly on the functional, and whose real carriers often hop as small polarons, while in our tests the electrons' masses of 12 semiconductors were 8% off HSE06's."}, "notes": ["A carrier's mass is the harmonic mean over directions.", "The distance to the next band is the least at one k-point, among the states within 0.1 eV of the edge.", "Spin–orbit coupling on its heavy atoms can change the masses markedly.", "Spin–orbit coupling splits a degenerate valence top, and can make the holes' density-of-states mass lighter.", "The remaining notes are on the crystal's structure and ground state.", "The gap in r²SCAN is typically 20 to 30% too narrow, by our tests.", "With spin–orbit coupling a gap in r²SCAN is usually too narrow, so it needn't be nearer the real one than the gap without."], "values": {"electron_mass_mₑ": 0.61, "electron_masses_by_direction_mₑ": {"in the ab plane": 0.57, "along c": 0.69}, "electron_density_of_states_mass_mₑ": 1.5, "effective_density_of_conduction_states_at_300_K_per_cm3": 4.4e+19, "conduction_bottom_at": "M", "distance_to_the_next_conduction_band_eV": 0.06, "hole_mass_mₑ": 4.9, "hole_masses_by_direction_mₑ": {"in the ab plane": 3.6, "along c": 19}, "hole_density_of_states_mass_mₑ": 5.9, "effective_density_of_valence_states_at_300_K_per_cm3": 3.6e+20, "valence_top_at": "Γ", "distance_to_the_next_valence_band_eV": 0.0}, "structure": {"cell": {"a": 3.772, "c": 21.379}, "sites": [["Ca", "2c", 0, 0, 0.285], ["Ca", "2d", "1/3", "2/3", 0.056], ["Ca", "2d", "1/3", "2/3", 0.6029], ["N", "1a", 0, 0, 0], ["N", "2d", "1/3", "2/3", 0.3411], ["I", "2d", "1/3", "2/3", 0.8295], ["Br", "1b", 0, 0, 0.5]], "relaxed_in": "r²SCAN", "starting_structure": "a calculated one, made by putting other elements into a structure from the Materials Project or the Crystallography Open Database and relaxing it with the learned potential PET-OMat"}, "ground_state": {"method": "r²SCAN", "program": "dft", "energy_above_hull_meV_per_atom": 4, "magnetic_order": "none"}, "notes_on_the_results": {"notes": ["Two bands meet at the valence top, to within 5 meV."]}, "run_times": {"this_property": ["r²SCAN single point with band energies (12 atoms, 36 k-points, bands at 32 k-points): 12 s on 4 vCPUs (AMD EPYC).", "r²SCAN single point with band energies, 5 runs (12 atoms, 36 k-points): from 7 s (bands at 129 k-points) to 17 s (bands at 320 k-points) on 16 vCPUs (AMD EPYC), summing to 65 s.", "BoltzTraP2, band interpolation and Boltzmann transport (12 atoms, 9 bands, 450 irreducible k-points): 25 s on 4 vCPUs (Intel Xeon).", "Together these used 20 vCPU-minutes."]}}